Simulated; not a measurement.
{"step": "Ir(CH2CHCH2)(CO)3* → Ir(CO)3* + CH2CHCH2*", "covered_by": "CH2CHCH2*, 5 in the cell, or 3.1 a nm²", "face": "Ir(111)", "about": "Part of a network of reactions for the thermal atomic layer deposition of Ir on itself. The slab was cut from the crystal at rev-vdW-DF2's lattice (a = 3.859 Å), and is 11.1 Å thick, with its lowest 67% of atoms held. In rev-vdW-DF2's tests of this slab with Cl, CO and an adatom, a finer k-mesh than the energies' moved an energy of adsorption by up to 0.02 eV (1.0%), a wider cell (where the site was the same) by 0.05 eV (2.3%), and more held layers by 0.06 eV (2.9%), where the percentages are of those energies' mean size.", "method": "Plane-wave PAW DFT in our DFT code. rev-vdW-DF2 made the structures and vibrations, from starts that learned potentials proposed, and r²SCAN+rVV10, optB88-vdW and RPBE are single points on those structures. optB88-vdW is close kin to rev-vdW-DF2, so their agreement shows little. RPBE has no dispersion, so it binds large fragments too weakly, to the slab and to each other. A star marks what is adsorbed. Energies are electronic, with no zero-point energy unless they say so. PET-MAD ran with D3 dispersion. The slab is Ir150, with its lowest 100 atoms held, in a cell of 1.61 nm² by 30 Å, with a dipole correction. Its k-mesh is 2×2 shifted for structures and 3×3 shifted for energies, which are extrapolated from a Gaussian smearing of 0.2 eV. Each energy had a search for lower electronic states. rev-vdW-DF2's also tested for a magnet, and the other methods have spin only where it found one. In a bond or a structure the slab's atoms are marked (s) and the layer's (l), and z is from the slab's highest atom under the layer alone. Atoms count as bonded within 1.22 times the sum of their covalent radii plus 0.1 Å, and hollows of different stacking aren't told apart. Wavenumbers are with the slab held still, so by the reduced mass the stretch of a bond to one of its atoms is too low, by up to about half where that atom is much the lighter. The layer is held still too, so the stretch of a heavy atom's bond to one of its light atoms can be several times too low. The layer's copies are spectators, and whatever the equation names is added to them. Every structure has that same count, which stay whole on the slab but are arranged anew, and its energy is taken against the layer alone, as its own search arranged it, which needn't be the lowest way. What is added can squeeze the spectators into the rest of a small cell, which can cost more than on a wide face at this coverage. Only a metal atom that is added, bare or in a complex, may bond to spectators, and not if one of its ligands is their like. Any other bond to one counts as another species, and so as another step. Whether such a layer would form, or last at a process's temperature, isn't tested here. Each reactant and product is at its lowest found, in a cell of its own with the whole layer. But Ir(CH2CHCH2)(CO)3* was sought by landing the free molecule, so a lower form may lie behind a barrier. A path may pass through such a form, and the values still count from the given one.", "the_layer_alone_in_rev-vdW-DF2": {"copies_by_their_bonds": {"C to 1 Ir (×3)": 5}}, "search": "The learned potential PET-MAD began 32 scans, tried tops in 64 further arrangements of the spectators, and refined the lowest. A further search put DFT's top on the clean face among the spectators. Another search began from a low pose of Ir(CH2CHCH2)(CO)3* that DFT had relaxed. DFT tried only the lowest few paths, and a lower one may exist. Moves between sites, of the spectators too, are taken to be faster than the step.", "known_errors": ["Against 15 barriers of small molecules on Ru, Rh, Ir and NiAl, derived from measurements (three are those of functionals that match molecular beams, one of them RPBE), the mean absolute error was 0.41 eV (46% of the mean size) in rev-vdW-DF2, 0.50 (55%) in r²SCAN+rVV10, 0.35 (39%) in optB88-vdW and 0.16 (18%) in RPBE. On average rev-vdW-DF2 put the 7 from the gas 0.56 eV (77%) too low, the 5 splittings on the surface 0.29 eV (31%) too low and the 3 recombinations 0.28 eV (22%) too high. In rev-vdW-DF2, 29 differences between them of over 0.2 eV (0.87 on average) were 58% off, and 86% had the right sign. So rev-vdW-DF2 missed our pass mark (0.2 eV and 25%, with differences under 50% off and 85% right in sign). RPBE met it. Trends between faces are barely tested. No measured case had a halogen, a precursor or a large ligand, or was on Mo or a silicide.", "In all 26 whole reactions that were checked against tabulated enthalpies (of metal halides, carbonyls and RuO₄), all four methods put the way from the gaseous precursor to the film too far uphill, by a mean 1.6 to 1.9 eV a molecule (47% to 57% of the mean size). Their spread doesn't show this error, and how it's shared among the steps is unknown.", "That check is of clean faces. Among spectators only two values were checked, water's binding among O on Ru and CO's barrier to burning among O on Rh (with 0.44 of a layer, against the measured 0.5), and the mean absolute error was 0.18 eV (20% of the mean size) in rev-vdW-DF2, 0.33 (37%) in r²SCAN+rVV10, 0.18 (21%) in optB88-vdW and 0.27 (30%) in RPBE. These are too few for a pass.", "A lower arrangement may exist. A fragment that is no step's reactant has seldom had such a start.", "Of 161 random states and tops on covered faces, a search twice as long from another seed found one lower by over 0.1 eV for 29 (18%), by 1.12 eV at most, and only a higher one for 25. It found one for 1 of the 2 that had none.", "In 14 random cases with no spin in the narrower cells, VASP's r²SCAN+rVV10 gave the saddles' heights over their two ends within 0.008 eV of this program's on average (1.0% of their mean size), and 0.04 eV at worst."], "outcome": "The top is a saddle that was converged on DFT's forces, with a negative curvature along its mode. DFT relaxations from its two sides gave the structures before and after it. Those could stop at 0.05 eV/Å, so either may be a shelf and no true minimum.", "top_above_the_reactants_eV": {"covered": {"rev-vdW-DF2": 0.77, "r²SCAN+rVV10": 0.86, "optB88-vdW": 0.62, "RPBE": 0.69, "range": "0.24 eV, 33% of their mean size (0.24 eV without RPBE)"}, "clean": {"rev-vdW-DF2": 0.57, "r²SCAN+rVV10": 0.55, "optB88-vdW": 0.64, "RPBE": 0.96}}, "top_above_the_free_molecule_eV": {"covered": {"rev-vdW-DF2": -2.29, "r²SCAN+rVV10": -2.89, "optB88-vdW": -2.21, "RPBE": 1.02, "range": "3.91 eV, 186% of their mean size (0.68 eV without RPBE)", "signs": "differ, but only by RPBE's"}, "clean": {"rev-vdW-DF2": -3.34, "r²SCAN+rVV10": -4.01, "optB88-vdW": -3.14, "RPBE": -0.83}}, "rise_of_the_top_from_the_clean_face_eV": {"rev-vdW-DF2": 1.05, "r²SCAN+rVV10": 1.13, "optB88-vdW": 0.93, "RPBE": 1.85, "range": "0.92 eV, 74% of their mean size (0.20 eV without RPBE)", "signs": "agree"}, "entrance": "PET-MAD pressed the molecule through the layer onto the slab and lifted it off in several ways, and DFT relaxed only the highest point of the lowest one or two, with the height of its centre held and springs that keep its bonds from stretching far, which can raise it. A point whose layer then moved by over 0.8 Å is passed over, so the easiest way in may be lower. It lay 4.4 Å from the slab, and at -0.09 eV against the free molecule in rev-vdW-DF2. So no clear barrier over the gas was seen, but the potential may hide one further in. The layer moved by up to 0.5 Å in that relaxation, so a point further in may lie higher.", "rates": {"about": "By transition-state theory, at kT/h over the highest in free energy of the top and the two sides, with no tunnelling, diffusion or count of equivalent paths. Where two fragments meet, a constant is per site, and is to be multiplied by both coverages. The adsorbate's atoms vibrate harmonically on a rigid slab, with imaginary modes and those under 50 cm⁻¹ raised to that, which understates the entropy of what is loosely bound. They leave out the layer's own vibrations and the entropy of its arrangements. The products apart have no energy here, so no rise to them is counted.", "°C": [200, 300, 400], "forward": {"rev-vdW-DF2_zero_point_change_to_the_top_eV": -0.04, "rev-vdW-DF2_prefactor_over_the_top_at_300_°C_per_s": "4.1e+13", "log10_rate_constant_per_s": {"rev-vdW-DF2": [5.8, 7.2, 8.2], "r²SCAN+rVV10": [4.9, 6.5, 7.6], "optB88-vdW": [7.4, 8.6, 9.4], "RPBE": [6.7, 7.9, 8.8], "range": [2.5, 2.1, 1.8], "range_without_RPBE": [2.5, 2.1, 1.8]}}, "from_the_gas": {"about": "Of an ideal gas that is trapped at every collision, and then either leaves or takes this step, on 15 sites a nm². It assumes a free way to where the path begins, which may be a ready hole in the layer, so the real chance may be orders of magnitude lower.", "collisions_per_site_and_s_at_10_Pa": [4500.0, 4100.0, 3800.0], "log10_chance_per_collision_if_the_way_in_is_free": {"rev-vdW-DF2": [0.0, 0.0, 0.0], "r²SCAN+rVV10": [0.0, 0.0, 0.0], "optB88-vdW": [0.0, 0.0, 0.0], "RPBE": [-18.5, -16.5, -15.1], "range": [18.5, 16.5, 15.1], "range_without_RPBE": [0.0, 0.0, 0.0]}}}, "in_rev-vdW-DF2": {"apart": {"Ir(CH2CHCH2)(CO)3*": "Ir to 3 Ir; C to 1 Ir (×2); C to 3 Ir"}, "along_the_path": {"before": {"eV_against_the_top_on_the_structures_mesh": -0.48, "parting_Ir1–C2_Å": 2.1, "bonded": "Ir to 3 Ir; C to 1 Ir (×4)"}, "top": {"eV_against_the_top_on_the_structures_mesh": 0.0, "parting_Ir1–C2_Å": 3.08, "bonded": "Ir to 3 Ir; C to 1 Ir (×3)"}, "after": {"eV_against_the_top_on_the_structures_mesh": -0.44, "parting_Ir1–C2_Å": 4.98, "bonded": "Ir to 3 Ir; C to 1 Ir (×3)"}}, "at_the_top": {"bonds_to_the_slab_Å": {"Ir1–Ir(s)": [2.68, 2.8, 2.88], "C7–Ir(s)": [2.15], "C10–Ir(s)": [2.0], "C14–Ir(s)": [2.0]}, "own_bonds_Å": {"C2–C5": 1.35, "C5–C7": 1.47, "Ir1–C10": 1.99, "C10–O11": 1.2, "Ir1–C12": 1.87, "C12–O13": 1.16, "Ir1–C14": 2.01, "C14–O15": 1.2}, "bader_charge_e": -0.56, "bader_charges_e": {"Ir1": 0.4, "C2": -0.06, "C5": -0.03, "C7": -0.1, "C10": 0.79, "O11": -1.13, "C12": 0.93, "O13": -1.11, "C14": 0.79, "O15": -1.12}, "work_function_eV": {"the_layer_alone": 4.1, "with_it": 4.74}, "wavenumbers_cm-1": "41i 49 69 76 82 89 108 121 127 166 209 261 265 281 322 402 422 449 453 455 503 505 523 547 603 631 685 884 918 940 1039 1042 1167 1262 1363 1402 1574 1706 1710 1969 2855 2967 3026 3046 3133", "to_the_nearest_spectators_Å": ["H8–H(l) 1.77", "H6–H(l) 1.84", "H9–H(l) 1.95"], "structure_Å": "Ir1 0.00 0.00 2.13; C2 -0.54 -2.61 3.66; H3 0.32 -2.42 4.31; H4 -1.52 -2.33 4.04; C5 -0.39 -3.33 2.53; H6 -1.31 -3.61 1.98; C7 0.86 -3.88 2.01; H8 1.72 -3.53 2.59; H9 0.79 -4.97 2.10; C10 1.45 1.34 1.91; O11 2.11 1.93 2.71; C12 0.08 0.05 4.00; O13 0.15 0.16 5.15; C14 -1.70 1.06 1.95; O15 -2.48 1.40 2.79; Ir(s) -0.13 -1.29 -0.22; Ir(s) -1.54 1.10 -0.04; Ir(s) 1.31 1.12 -0.07; Ir(s) 1.21 -3.63 -0.10; H(l) 3.28 -2.74 2.31; H(l) -3.11 -3.64 2.35; H(l) 0.54 -6.90 2.27"}}, "notes": ["In RPBE the reactant lies above the free molecule at this structure, so barriers and rates from that state mean little there."], "doubts": ["Some of these results are doubtful; see the notes after them."], "notes_on_the_results": {"doubts": ["Ir(CH2CHCH2)(CO)3* has a ligand that touches its Ir only by another atom than the usual C, which is 2.77 Å away.", "Ir(CH2CHCH2)(CO)3* is 0.34 eV higher in rev-vdW-DF2 in the lowest pose found with no bond past the usual limit.", "Ir(CH2CHCH2)(CO)3* on the clean face has a ligand that touches its Ir only by another atom than the usual C, which is 2.81 Å away.", "Ir(CH2CHCH2)(CO)3* on the clean face is 0.35 eV higher in rev-vdW-DF2 in the lowest pose found with no bond past the usual limit.", "In rev-vdW-DF2 2 of 6 starts of Ir(CH2CHCH2)(CO)3* on the clean face didn't stay as they were. The lowest of those became Ir(CH2CHCH2)(CO)2* + CO*, 0.31 eV below the given state, which may be short-lived.", "On PET-MAD 58 of 112 starts of Ir(CH2CHCH2)(CO)3* on the clean face broke up, so it may split as it lands. Its state is only the lowest that stayed whole."]}, "run_times": ["a search for a fragment's layers with the learned potential PET-MAD (246 atoms): 9,008 s on 16 vCPUs (AMD EPYC).", "anneals by molecular dynamics, and relaxations with a learned potential, and not DFT (190 atoms): 120 s on one shared H100.", "relaxations with a learned potential, and not DFT (190 atoms): 2 s on one shared H100.", "rev-vdW-DF2 relaxation of a slab in our DFT code, 4 runs (190 atoms): 418 to 828 s each on 16 vCPUs (Intel Xeon).", "a run of our DFT code that needed more memory (190 atoms): 588 s on 16 vCPUs (Intel Xeon).", "rev-vdW-DF2 single point on a slab in our DFT code, with a search for lower electronic states, 2 runs (190 to 205 atoms): 824 to 2,259 s each on 32 vCPUs (AMD EPYC, Intel Xeon).", "a search for a fragment's poses with the learned potential PET-MAD (165 atoms): 4,742 s on 16 vCPUs (AMD EPYC).", "a search for a step's saddles with the learned potential PET-MAD, 4 runs (165 to 205 atoms): 1,549 to 4,633 s each on 16 vCPUs (AMD EPYC, Intel Xeon).", "a search for a fragment's poses among spectators with the learned potential PET-MAD (205 atoms): 3,122 s on 16 vCPUs (Intel Xeon).", "rev-vdW-DF2 search for a saddle and its ends in our DFT code, with the learned potential PET-MAD choosing the steps, 2 runs (205 atoms): 4,211 to 25,690 s each on 16 vCPUs (Intel Xeon).", "r²SCAN+rVV10 single point on a slab in our DFT code, with a search for lower electronic states (190 atoms): 710 s on 16 vCPUs (AMD EPYC).", "optB88-vdW single point on a slab in our DFT code, with a search for lower electronic states (190 atoms): 582 s on 16 vCPUs (Intel Xeon).", "RPBE single point on a slab in our DFT code, with a search for lower electronic states (190 atoms): 220 s on 16 vCPUs (AMD EPYC).", "rev-vdW-DF2 single point on a slab in our DFT code, with a search for lower electronic states (190 atoms): 373 s on 16 vCPUs (Intel Xeon).", "r²SCAN+rVV10 single point on a slab in our DFT code, with a search for lower electronic states (205 atoms): 480 s on 32 vCPUs (AMD EPYC).", "optB88-vdW single point on a slab in our DFT code, with a search for lower electronic states (205 atoms): 155 s on 32 vCPUs (AMD EPYC).", "RPBE single point on a slab in our DFT code, with a search for lower electronic states (205 atoms): 159 s on 32 vCPUs (AMD EPYC).", "rev-vdW-DF2 force constants of an adsorbate by finite differences in our DFT code, 3 runs (205 atoms): 1,489 to 5,348 s each on 16 vCPUs (AMD EPYC, Intel Xeon)."]}